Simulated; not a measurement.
{"formula": "C17H16N4", "space_group": "Pc", "property": "refractive index and optical absorption", "method": {"name": "r²SCAN+rVV10 by independent particles, moved to HSE06's gap, without excitons, local fields, phonons or spin–orbit coupling", "program": "dft", "known_error": "In our tests on three crystals of molecules or rare-gas atoms the refractive index was 6 to 9% too high, partly because their relaxed cells are denser than the measured ones."}, "notes": ["Local fields, which are strong in a molecule or a molecular ion, would lower the index most along its bonds, and can halve the birefringence.", "The onsets rest on HSE06's gap, which is too narrow in such crystals, and leave out excitons, which lower a real edge and so take back much of that error, or reverse it. In our two tests, that gap lay 0.3 and 0.4 eV above the measured edge of absorption.", "Coordinates of k are in the reciprocal axes of the conventional cell."], "caution": "The crystal's structure or ground state is in some doubt; see the notes after the results.", "structure": {"cell": {"a": 6.778, "b": 14.115, "c": 8.426, "beta": 121.77}, "sites": [["C", "2a", 0, 0.0014, 0], ["C", "2a", 0.014, 0.3439, 0.5289], ["C", "2a", 0.0442, 0.1711, 0.535], ["C", "2a", 0.0626, 0.0917, 0.0668], ["C", "2a", 0.1309, 0.0785, 0.6055], ["C", "2a", 0.1912, 0.281, 0.223], ["C", "2a", 0.2149, 0.4132, 0.5944], ["C", "2a", 0.2158, 0.2645, 0.8289], ["C", "2a", 0.2625, 0.1082, 0.2451], ["C", "2a", 0.3204, 0.201, 0.3226], ["C", "2a", 0.3419, 0.061, 0.7764], ["C", "2a", 0.3519, 0.4261, 0.8057], ["C", "2a", 0.4035, 0.0293, 0.3441], ["C", "2a", 0.4243, 0.33, 0.903], ["C", "2a", 0.5118, 0.2153, 0.5037], ["C", "2a", 0.5613, 0.49, 0.8699], ["C", "2a", 0.8632, 0.1744, 0.3416], ["H", "2a", 0.0844, 0.2972, 0.8497], ["H", "2a", 0.1419, 0.4811, 0.5265], ["H", "2a", 0.2591, 0.196, 0.8972], ["H", "2a", 0.235, 0.4596, 0.8422], ["H", "2a", 0.3299, 0.3884, 0.5483], ["H", "2a", 0.4604, 0.1181, 0.8539], ["H", "2a", 0.4994, 0.3384, 0.0531], ["H", "2a", 0.5081, 0.4408, 0.302], ["H", "2a", 0.5576, 0.2977, 0.8844], ["H", "2a", 0.5645, 0.0406, 0.4763], ["H", "2a", 0.6545, 0.5002, 1.0211], ["H", "2a", 0.6834, 0.4579, 0.8379], ["H", "2a", 0.8432, 0.0089, 0.3648], ["H", "2a", 0.8898, 0.3707, 0.5638], ["H", "2a", 0.9248, 0.333, 0.3786], ["H", "2a", 0.955, 0.1506, 0.9837], ["N", "2a", 0.0829, 0.3471, 0.1407], ["N", "2a", 0.0998, 0.253, 0.6259], ["N", "2a", 0.6694, 0.2239, 0.6557], ["N", "2a", 0.7128, 0.1697, 0.1874]], "relaxed_in": "r²SCAN+rVV10", "starting_structure": "a measured one from the Crystallography Open Database"}, "values": {"refractive_index_at_long_wavelengths": 2.07, "electronic_permittivity": 4.46, "refractive_index_at_589_nm": 3.08, "refractive_index_at_589_nm_by_polarisation": {"along b": 5.94, "at 4° from c": 1.11, "nearly perpendicular to the bc plane": 2.18}, "birefringence_at_long_wavelengths": 0.968, "birefringence_at_589_nm": 4.833, "abbe_number": null, "onset_of_direct_absorption_at_1_per_μm_eV": 1.86, "onset_above_band_gap_eV": 0.07, "onset_of_direct_absorption_at_10_per_μm_eV": 1.91, "direct_absorption_at_589_nm_per_μm": 61, "efficiency_of_an_ideal_solar_cell_0.5_μm_thick_by_direct_absorption_percent": 13.2}, "ground_state": {"method": "r²SCAN+rVV10", "program": "dft", "energy_above_hull_meV_per_atom": 239, "magnetic_order": "none"}, "notes_on_the_results": {"notes": ["Every transition is moved up by 0.47 eV, which makes the least direct gap 1.86 eV, as in HSE06. The band gap in HSE06 is 1.80 eV, and without phonons nothing is absorbed between the two.", "The transition across r²SCAN+rVV10's least direct gap, at the zone-boundary point k = (0, 0.5, 0), is weak: its Kane energy 2|p|²/m is 0.20 eV, as a mean over polarisations. No transition at that point up to 3.0 eV higher has a mean Kane energy of 1 eV. But absorption is strong just above that gap, so the transition across the least direct gap doesn't describe the edge.", "The polarisations' onsets lie close together: their spread, from where one reaches 1 per μm to where all do, is 0.06 eV.", "Up to 9 eV, the mean ε₂, smoothed by 0.1 eV, has 7 peaks, of which the lowest in energy and the most prominent are 16 at 2.1 eV, 1.5 at 4.0 eV, 3.6 at 5.7 eV and 2.0 at 8.9 eV.", "Light of 589 nm lies above the direct gap, so the index there is the real part of a complex one, which we haven't tested and which can change fast with the wavelength. The mean index doesn't rise from 656 nm to 486, where it is 3.45 and 1.05, so it has no Abbe number.", "The mean indices, the absorption, its onsets and the efficiency are from n and k averaged over the three principal polarisations, whose permittivities are the eigenvalues of the complex tensor. The electronic permittivity is the mean of those eigenvalues in the static limit, and so needn't be the mean index squared. At 589 nm the three polarisations have indices of 1.15, 2.15 and 5.94, and coefficients 4πk/λ of 18, 11 and 155 per μm. The principal polarisations aren't all linear here, so their indices differ from those of linear ones, which give the birefringence. Where the polarisations differ much, a real film or powder can be far from their mean, depending on its grains' size and orientation. Strong transitions at lower photon energies push at least one polarisation's ε₁ near or below zero there. Local fields and those transitions' lifetimes would move and weaken that resonance, so the values at this wavelength are only rough.", "Sunlight (AM1.5G) offers 19.7 mA/cm² above the band gap of 1.80 eV, of which a film 500 nm thick on a mirror, with no reflection at its front, absorbs 9.7 by direct transitions. With only the radiative loss of a perfect absorber with that gap, a film's efficiency would be 13.2%.", "At photon energies where a polarisation has a negative ε₁ and an ε₂ under 0.05, it reflects light and hardly absorbs it, so its k counts as zero in the absorption, the onsets and the efficiency. That holds for a uniform film, and for these smeared lines, which have no far tails. Lines with tails could absorb much of that light, and so could a film of very fine grains, unless all three ε₁ are negative. Counting that k would raise the efficiency from 13.2 to 22.4%.", "The remaining notes are on the crystal's structure and ground state.", "In our tests on crystals of molecules, so narrow a gap in r²SCAN+rVV10 was typically 25 to 40% narrower than HSE06's, which may itself be too narrow."]}, "run_times": {"this_property": ["HSE06 single point with band energies (74 atoms, 18 k-points, bands at 6 k-points): 1.7 min on 32 vCPUs (Intel Xeon).", "r²SCAN+rVV10 single point with independent-particle optics (74 atoms, 24 k-points, 12-point k-mesh for the optics, 275 bands, k·p interpolation between the k-points): 39 s on 16 vCPUs (AMD EPYC).", "r²SCAN+rVV10 single point with independent-particle optics (74 atoms, 24 k-points, 1 k-point for the optics, 88 empty bands): 83 s on 16 vCPUs (Intel Xeon).", "Together these used 87 vCPU-minutes."]}}